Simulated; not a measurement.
{"formula": "SrCoGa2", "space_group": "Cmcm", "property": "magnetic ordering temperature, exchange couplings and magnons", "method": {"name": "r²SCAN linear response, with a classical Monte Carlo", "program": "The DFT code and UppASD 6.0.2"}, "notes": ["The spins are turned slightly, with all the electrons free to relax, and the energy is mapped on E = −Σ J e·e over pairs of unit vectors, so a positive J favours parallel spins.", "The model leaves out anisotropy, which can hold a collinear order against a small gain.", "The Curie–Weiss temperature is much rougher than an ordering temperature, and can have the wrong sign where couplings compete.", "A coupling's neighbours are the number of such pairs that an atom of its first site has, on average.", "The remaining notes are on the crystal's structure and ground state.", "r²SCAN puts the magnetic metals Cr, Fe and Co too low in energy beside many of their compounds, so one that has been made can seem unstable, most of all where that element is among its competing phases.", "r²SCAN can give a metal moments that are too large, or that the real one lacks, and can choose the wrong order."], "caution": "Some of these results are doubtful; see the notes after them.", "values": {"neel_temperature_K": null, "mean_field_temperature_K": null, "curie_weiss_temperature_K": -187, "model_keeps_the_order": false, "magnon_bandwidth_meV": null, "mean_spins_with_what_they_induce_μB": {"Co": 1.36}, "chief_couplings": [{"pair": "Co–Co", "distance_Å": 4.01, "neighbours": 2, "spins": "parallel", "J_meV": 7.1}, {"pair": "Co–Co", "distance_Å": 4.14, "neighbours": 4, "spins": "opposed", "J_meV": -16.0}, {"pair": "Co–Co", "distance_Å": 6.06, "neighbours": 4, "spins": "parallel", "J_meV": -1.5}, {"pair": "Co–Co", "distance_Å": 6.3, "neighbours": 2, "spins": "opposed", "J_meV": 4.1}, {"pair": "Co–Co", "distance_Å": 7.21, "neighbours": 2, "spins": "opposed", "J_meV": -5.8}, {"pair": "Co–Co", "distance_Å": 8.03, "neighbours": 2, "spins": "parallel", "J_meV": -5.0}, {"pair": "Co–Co", "distance_Å": 8.3, "neighbours": 4, "spins": "parallel", "J_meV": 2.4}]}, "structure": {"cell": {"a": 4.013, "b": 11.437, "c": 7.172}, "sites": [["Sr", "4c", 0, 0.0495, 0.25], ["Co", "4c", 0, 0.7736, 0.25], ["Ga", "8f", 0, 0.3223, 0.0609]], "relaxed_in": "r²SCAN", "starting_structure": "a guess, made by putting other elements into a known structure and scaling its cell"}, "ground_state": {"method": "r²SCAN", "program": "dft", "energy_above_hull_meV_per_atom": 169, "magnetic_order": "antiferromagnetic"}, "notes_on_the_results": {"notes": ["In this calculation it is a metal.", "All of one atom's couplings add up to: Co +67.8 meV. In such a sum each counts as positive where it favours this order. The model fades them out between 12 and 24 Å, and each sum is of the faded ones, though the chief couplings are given whole. In the model, parallel spins lie 58 meV per spin above this order, with the structure held.", "Cooled in UppASD, the model ends in a spiral or canted state, 3.1 meV per spin below this order. That gain is 8.3% of the cooled state's energy. In that state the Co–Co pairs at 4.14 Å that are opposed in this order have a mean cosine of −0.78, and the Co–Co pairs at 8.03 Å that are parallel in this order have a mean cosine of −0.71.", "In a classical Monte Carlo (UppASD) the cooled state orders at 135 K, against 284 K in mean field. Since that state isn't the collinear order that was calculated, neither of its temperatures is given as a value. Couplings from small turns may not hold so far from the calculated order, so they suggest only that turning some spins would lower it.", "The response is on a k-mesh of 756 points, with a smearing of 0.1 eV.", "A metal's distant couplings converge slowly. In our test on 142 metals of up to 16 atoms, by the force theorem, a k-mesh 1.5 times as fine, with the couplings faded out by 36 Å, changed the mean-field temperature by a median 1%. It changed those stiffnesses and magnon speeds that we would give as values by a median 3%, and one in ten by over 14%, and it reversed the order's stability against small turns in 9 of the metals."]}, "run_times": {"this_property": ["r²SCAN single point (8 atoms, 96 k-points, spin-polarised, light settings): 22 s on 4 vCPUs (AMD EPYC).", "r²SCAN single point with exchange couplings (8 atoms, 756 k-points, spin-polarised): 5.8 min on 16 vCPUs (Intel Xeon).", "UppASD, classical Heisenberg Monte Carlo temperature scan with the model's ground state (2 spins and 696 couplings per cell, supercells of some thousands of spins): 11 min on 2 vCPUs (AMD EPYC).", "Together these used 2.0 vCPU-hours."]}}